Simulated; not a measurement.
{"material": "amorphous SiO₂/largely crystalline HfO₂ with an oxide layer of 50% B and 50% In", "family": "dipole layers between amorphous silica and largely crystalline hafnia", "design": {"dopant": "B", "codopant": "In", "share": 50}, "added_cations_1e14_per_cm2": {"B": 3.63, "In": 3.63}, "method": "Learned potentials made this structure. NEP89 quenched the two films, and PET-MAD relaxed them, and then, with every mass set to 25 u, melted the middle of the stack at 5000 K, held it at 3200 K for 4.5 ps, cooled it to 1400 K in 9 ps and then to 100 K, and relaxed it. r²SCAN at 500 eV (PAW, Γ point, dipole correction) then relaxed it for up to 12 steps, towards 0.12 eV/Å. Atoms tagged 0 stayed where the potentials put them, and those tagged 2 moved as one body. The undoped stacks' and crystalline oxides' values were calculated beforehand in the DFT code, with the same PAW files. A threshold shift is the vacuum step of a blank, which is the same stack with a layer of HfO₂, less this stack's.", "check_against_measurements": "This method missed its check: for six elements, differences between mean shifts were 0.32 V off, where 0.25 was allowed and predicting no change gives 0.44. That supports a large change's direction, and not its size. The other quantities are unchecked. No measured shift was compared for B. No measured shift was compared for In.", "limits": "There is no silicon channel, gate metal or fixed charge, and the layer was put at the interface by hand. The potentials have no explicit long-range electrostatics. PET-MAD's energies favour large dipoles more than r²SCAN's do, so it probably exaggerates differences between layers. The slab's free faces can set its gap. The melt's height is fixed by an assumed volume for each oxide, which the added thickness mostly repeats.", "note": "This is one small glass. Its step scatters from glass to glass by 0.6 to 1.2 V, depending on the layer, so only the mean of many is a prediction. A state's shares are as the DFT code divides it among the atoms, and another division would give other shares.", "zero_of_the_shifts": "The blank only adds HfO₂ to HfO₂, which should shift nothing, yet its vacuum step lies 0.26 ± 0.05 V from that of the stack with no layer, for an unknown cause. So the zero of these shifts is unsure by about that much, and those from the blank were mostly more negative than the measured ones. This layer's mean shift is negative from the blank and positive from the stack with no layer, so the calculation doesn't show which way it moves a threshold.", "threshold_shift_of_all_cells_V": {"mean": -0.071, "standard_error": 0.074, "cells": 126, "mean_from_the_stack_with_no_layer": 0.189}, "r2SCAN": {"vacuum_step_hafnia_less_silica_eV": 0.372, "slab_gap_eV": 2.299, "highest_filled_state_shares": {"O": 0.94, "Si": 0.0, "Hf": 0.03, "B": 0.0, "In": 0.02}, "lowest_empty_state_shares": {"O": 0.52, "Si": 0.05, "Hf": 0.01, "B": 0.01, "In": 0.41}, "threshold_shift_V": -1.667, "largest_force_left_eV_per_angstrom": 0.109, "dopants": {"B": {"effective_coordination_number": 2.93, "oxygen_bond_angstrom": 1.366, "share_of_its_oxygens_on_Si": 0.55, "share_of_its_oxygens_on_Hf": 0.18}, "In": {"effective_coordination_number": 4.54, "oxygen_bond_angstrom": 2.116, "share_of_its_oxygens_on_Si": 0.22, "share_of_its_oxygens_on_Hf": 0.72}}, "Si_O_Si_bridges": 44, "oxygens_on_one_Si": 8, "O_O_bonds": 0}, "structure_from_the_learned_potentials": {"cell_angstrom": [10.5, 10.5, 29.0], "elements": "O O Si O O O O Si O O O Si O O O Si O Si Si O O O O O O O Si O Si Si O O O Si O O Si O Si O Si O O O O Si O O Si O Si O O O O Si O O Si O O Si Si O O Si Si O Si Si O O O O Hf O O O O O O O O O Hf Hf O Hf Hf O O Hf O Hf O O O Hf O Hf Hf O O O O O O Hf Hf O O O Hf Hf O O Hf O Hf O O Hf O O O Hf O O O O Hf Hf O Hf O O O Hf O O O O Hf Hf O B O O O B O O B In O In O In In O B O O O", "tags": "10001001100001100100101100100110101011111001100111110011100001001111001122121112221222121112211211212121222122111212121122221221111222112111212111111111111111111111", "positions_angstrom": [[6.46, 8.937, 10.034], [10.329, 9.98, 5.552], [3.38, 1.358, 6.255], [6.757, 5.049, 8.449], [0.823, 9.526, 10.019], [6.169, 8.656, 5.751], [4.841, 9.188, 7.934], [3.78, 8.907, 11.892], [5.981, 5.544, 13.319], [3.032, 5.545, 5.326], [8.821, 7.913, 5.628], [7.364, 7.682, 6.295], [7.902, 3.769, 6.48], [8.356, 7.009, 9.95], [3.872, 2.133, 10.744], [0.332, 0.782, 6.37], [10.494, 8.426, 7.66], [4.414, 1.956, 9.139], [10.331, 9.633, 8.749], [9.469, 2.91, 8.476], [8.611, 4.552, 10.283], [4.723, 3.605, 9.076], [6.214, 5.92, 10.781], [5.519, 0.791, 9.319], [10.488, 4.592, 6.772], [1.016, 7.548, 5.361], [9.925, 3.769, 9.757], [3.54, 8.05, 5.989], [9.413, 3.357, 6.915], [6.074, 6.748, 12.209], [1.095, 0.681, 12.067], [0.295, 0.471, 7.973], [10.342, 2.75, 10.938], [10.304, 8.426, 6.03], [4.68, 7.579, 12.205], [1.853, 0.997, 5.934], [0.8, 9.552, 11.645], [7.41, 7.642, 12.434], [4.606, 3.675, 10.779], [5.838, 2.887, 14.186], [0.506, 2.202, 12.276], [9.912, 2.078, 6.048], [6.963, 6.157, 5.991], [5.934, 3.497, 11.701], [0.73, 4.645, 9.253], [3.625, 4.202, 6.093], [1.872, 6.428, 7.492], [9.819, 8.98, 11.982], [7.806, 8.398, 9.336], [3.906, 9.318, 10.313], [7.492, 5.618, 9.799], [2.148, 8.762, 12.139], [3.558, 1.579, 7.862], [3.666, 2.724, 5.403], [3.486, 4.619, 11.467], [5.178, 9.689, 9.406], [4.38, 10.126, 12.74], [4.324, 0.111, 5.788], [2.386, 6.914, 6.008], [5.187, 4.408, 6.46], [7.48, 7.823, 7.894], [9.004, 7.789, 12.776], [4.714, 9.126, 6.332], [2.556, 3.998, 7.316], [1.317, 5.294, 12.113], [8.964, 3.02, 14.554], [6.493, 4.009, 13.19], [10.138, 2.388, 13.593], [6.7, 4.818, 6.837], [1.29, 4.928, 7.728], [8.091, 4.002, 13.54], [8.813, 9.646, 9.288], [6.331, 5.656, 23.609], [1.081, 8.41, 21.849], [9.487, 3.349, 18.101], [1.072, 5.682, 21.657], [1.075, 9.499, 18.176], [2.688, 4.114, 16.295], [0.911, 4.095, 18.146], [4.585, 8.411, 21.837], [4.583, 0.436, 21.652], [6.331, 0.405, 23.605], [9.043, 8.154, 14.338], [2.828, 5.657, 23.603], [9.834, 9.529, 22.146], [8.079, 1.692, 23.242], [2.86, 1.852, 19.736], [8.08, 6.941, 23.239], [1.254, 0.567, 19.47], [6.292, 1.831, 19.86], [4.664, 4.536, 18.132], [4.581, 1.694, 23.235], [4.58, 3.16, 21.846], [4.578, 0.715, 19.599], [8.04, 9.775, 18.108], [9.831, 8.094, 23.674], [7.874, 4.594, 18.003], [8.138, 0.659, 19.498], [6.329, 8.097, 23.661], [2.915, 3.333, 18.093], [4.58, 6.946, 23.23], [9.801, 6.436, 12.382], [6.328, 2.846, 23.67], [0.282, 9.844, 14.291], [1.077, 3.157, 21.846], [9.828, 5.652, 23.609], [8.087, 8.406, 21.848], [9.732, 8.454, 18.266], [9.826, 4.276, 22.139], [9.827, 2.844, 23.666], [7.988, 7.305, 18.004], [9.654, 4.467, 19.921], [8.043, 5.95, 19.561], [2.827, 4.278, 22.139], [9.8, 9.796, 19.991], [2.834, 8.096, 23.66], [4.499, 5.982, 19.517], [9.834, 0.404, 23.618], [6.29, 3.3, 18.474], [2.654, 6.978, 19.467], [2.828, 2.846, 23.666], [2.834, 9.529, 22.135], [8.086, 0.43, 21.661], [4.582, 5.681, 21.653], [9.846, 7.034, 19.792], [1.079, 1.693, 23.238], [2.835, 0.405, 23.603], [4.876, 10.01, 17.958], [6.307, 7.062, 19.92], [6.336, 9.796, 20.051], [4.097, 0.647, 16.321], [6.331, 4.278, 22.14], [8.077, 3.153, 21.846], [1.078, 6.943, 23.238], [7.889, 2.066, 17.947], [6.357, 4.538, 20.06], [8.078, 5.681, 21.657], [0.984, 5.782, 19.456], [4.747, 7.364, 17.969], [2.966, 9.802, 19.975], [1.076, 0.434, 21.657], [2.849, 1.281, 14.845], [6.337, 9.529, 22.135], [6.373, 8.493, 18.476], [3.047, 9.411, 16.203], [0.369, 5.835, 13.002], [10.039, 1.718, 19.212], [9.929, 9.104, 16.304], [9.678, 3.585, 15.91], [6.521, 1.822, 14.824], [2.031, 1.326, 17.447], [5.794, 0.824, 15.321], [9.897, 9.031, 14.951], [0.998, 5.181, 16.137], [7.893, 1.849, 14.926], [2.992, 8.53, 18.111], [2.796, 4.544, 19.919], [1.222, 10.462, 16.022], [3.293, 1.284, 12.901], [1.968, 3.026, 12.455], [2.256, 4.36, 12.029], [0.587, 6.68, 17.578], [4.65, 2.064, 17.765], [0.51, 5.806, 14.307]]}, "structure_after_r2SCAN": {"cell_angstrom": [10.5, 10.5, 29.0], "elements": "O O Si O O O O Si O O O Si O O O Si O Si Si O O O O O O O Si O Si Si O O O Si O O Si O Si O Si O O O O Si O O Si O Si O O O O Si O O Si O O Si Si O O Si Si O Si Si O O O O Hf O O O O O O O O O Hf Hf O Hf Hf O O Hf O Hf O O O Hf O Hf Hf O O O O O O Hf Hf O O O Hf Hf O O Hf O Hf O O Hf O O O Hf O O O O Hf Hf O Hf O O O Hf O O O O Hf Hf O B O O O B O O B In O In O In In O B O O O", "tags": "10001001100001100100101100100110101011111001100111110011100001001111001122121112221222121112211211212121222122111212121122221221111222112111212111111111111111111111", "positions_angstrom": [[6.444, 8.944, 10.027], [10.329, 9.98, 5.552], [3.38, 1.358, 6.255], [6.757, 5.049, 8.449], [0.784, 9.522, 10.037], [6.169, 8.656, 5.751], [4.841, 9.188, 7.934], [3.718, 8.919, 11.867], [5.874, 5.547, 13.293], [3.032, 5.545, 5.326], [8.821, 7.913, 5.628], [7.364, 7.682, 6.295], [7.902, 3.769, 6.48], [8.338, 7.019, 9.952], [3.819, 2.13, 10.718], [0.332, 0.782, 6.37], [10.494, 8.426, 7.66], [4.406, 1.958, 9.144], [10.331, 9.633, 8.749], [9.469, 2.91, 8.476], [8.6, 4.561, 10.269], [4.723, 3.605, 9.076], [6.178, 5.928, 10.759], [5.513, 0.797, 9.318], [10.488, 4.592, 6.772], [1.016, 7.548, 5.361], [9.916, 3.775, 9.76], [3.54, 8.05, 5.989], [9.413, 3.357, 6.915], [5.996, 6.749, 12.188], [1.012, 0.667, 12.068], [0.295, 0.471, 7.973], [10.323, 2.751, 10.928], [10.304, 8.426, 6.03], [4.611, 7.584, 12.159], [1.853, 0.997, 5.934], [0.731, 9.541, 11.678], [7.331, 7.632, 12.407], [4.542, 3.678, 10.764], [5.699, 2.891, 14.135], [0.447, 2.187, 12.285], [9.912, 2.078, 6.048], [6.963, 6.157, 5.991], [5.869, 3.511, 11.673], [0.726, 4.645, 9.244], [3.625, 4.202, 6.093], [1.872, 6.428, 7.492], [9.747, 8.93, 11.947], [7.794, 8.409, 9.337], [3.869, 9.328, 10.285], [7.474, 5.628, 9.806], [2.098, 8.758, 12.126], [3.558, 1.579, 7.862], [3.666, 2.724, 5.403], [3.4, 4.608, 11.429], [5.16, 9.697, 9.411], [4.337, 10.143, 12.69], [4.324, 0.111, 5.788], [2.386, 6.914, 6.008], [5.187, 4.408, 6.46], [7.48, 7.823, 7.894], [8.921, 7.759, 12.763], [4.714, 9.126, 6.332], [2.556, 3.998, 7.316], [1.228, 5.265, 12.092], [8.842, 2.999, 14.528], [6.391, 4.016, 13.175], [10.02, 2.376, 13.561], [6.7, 4.818, 6.837], [1.29, 4.928, 7.728], [7.981, 3.994, 13.516], [8.797, 9.657, 9.248], [6.152, 5.654, 23.581], [0.902, 8.408, 21.821], [9.334, 3.357, 18.084], [0.894, 5.68, 21.629], [0.894, 9.526, 18.14], [2.536, 4.075, 16.245], [0.751, 4.131, 18.101], [4.406, 8.409, 21.809], [4.404, 0.434, 21.624], [6.152, 0.403, 23.577], [8.923, 8.137, 14.318], [2.649, 5.655, 23.575], [9.654, 9.527, 22.118], [7.9, 1.69, 23.214], [2.686, 1.861, 19.704], [7.901, 6.939, 23.211], [1.087, 0.576, 19.463], [6.118, 1.837, 19.831], [4.5, 4.54, 18.108], [4.402, 1.692, 23.208], [4.4, 3.158, 21.818], [4.408, 0.717, 19.586], [7.859, 9.786, 18.073], [9.652, 8.092, 23.646], [7.715, 4.597, 17.973], [7.962, 0.658, 19.471], [6.15, 8.095, 23.633], [2.766, 3.346, 18.063], [4.402, 6.944, 23.202], [9.704, 6.391, 12.399], [6.15, 2.844, 23.642], [0.203, 9.779, 14.238], [0.898, 3.155, 21.818], [9.649, 5.65, 23.581], [7.908, 8.404, 21.821], [9.553, 8.474, 18.243], [9.647, 4.274, 22.111], [9.648, 2.842, 23.639], [7.821, 7.31, 17.974], [9.489, 4.468, 19.886], [7.874, 5.954, 19.533], [2.648, 4.276, 22.111], [9.618, 9.8, 19.954], [2.655, 8.094, 23.632], [4.337, 5.976, 19.503], [9.655, 0.402, 23.59], [6.13, 3.301, 18.454], [2.487, 6.981, 19.472], [2.649, 2.844, 23.638], [2.655, 9.527, 22.107], [7.907, 0.428, 21.633], [4.403, 5.679, 21.626], [9.678, 7.042, 19.749], [0.9, 1.691, 23.21], [2.656, 0.403, 23.575], [4.71, 10.014, 17.931], [6.141, 7.068, 19.892], [6.16, 9.8, 20.017], [3.937, 0.637, 16.338], [6.152, 4.276, 22.112], [7.898, 3.151, 21.818], [0.899, 6.941, 23.21], [7.737, 2.073, 17.936], [6.184, 4.548, 20.025], [7.899, 5.679, 21.629], [0.824, 5.794, 19.45], [4.561, 7.364, 17.958], [2.791, 9.803, 19.934], [0.897, 0.432, 21.629], [2.681, 1.257, 14.825], [6.158, 9.527, 22.107], [6.196, 8.488, 18.452], [2.887, 9.395, 16.176], [0.323, 5.853, 13.0], [9.888, 1.723, 19.173], [9.757, 9.179, 16.261], [9.536, 3.585, 15.869], [6.374, 1.819, 14.787], [1.924, 1.314, 17.403], [5.617, 0.841, 15.277], [9.779, 9.024, 14.914], [0.893, 5.228, 16.138], [7.748, 1.837, 14.875], [2.787, 8.506, 18.082], [2.621, 4.546, 19.885], [1.077, 10.459, 16.0], [3.299, 1.314, 12.955], [1.91, 3.015, 12.458], [2.176, 4.343, 12.011], [0.473, 6.735, 17.556], [4.491, 2.069, 17.738], [0.557, 5.921, 14.289]]}, "run_times": ["melt and quench of 2 cells with the learned potential PET-MAD, 64 runs (164 atoms): 2,041 to 6,182 s each on 4 vCPUs (AMD EPYC, Intel Xeon).", "r²SCAN relaxation, 128 runs (164 atoms): 115 to 1,090 s each on 16 vCPUs (AMD EPYC, Intel Xeon).", "HSE06 single point, 4 runs (164 atoms): 442 to 849 s each on 16 vCPUs (AMD EPYC, Intel Xeon)."]}